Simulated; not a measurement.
{"formula": "Mg2Te3O8", "space_group": "C2/c", "property": "surface energy and band edges", "of": {"face": "(1 0 0)", "terminations": ["O, with Te at 0.28 Å beneath it as cut", "O, with Te at 1.00 Å beneath it as cut"]}, "method": {"name": "r²SCAN on a slab, with HSE06 for the band edges that are marked so", "program": "dft", "known_error": "In our tests on ten faces, ionisation energies were on average 0.4 eV off in HSE06 and 0.8 in r²SCAN, and up to 1.1 and 1.7 too low (MgO), and seven faces' affinities 0.3 and 0.4 eV off on average, and up to 0.9 and 1.2; the surface energy is untested."}, "notes": ["The cut breaks 3.3 Mg–O (2.03 Å) and 3.3 Te–O (2.10 Å) bonds per nm², for the two new faces together.", "The slab's two sides differ, so its energy and stress are their means, and any pair of numbers is in the order of the terminations.", "The slab is bare and stoichiometric. A learned potential (PET-OMat) chose its cut and starting positions, from which r²SCAN relaxed it, with its middle held. A reconstruction may have been missed.", "The values leave out spin–orbit coupling.", "The remaining notes are on the crystal's structure and ground state.", "The gap in r²SCAN is typically 20 to 30% too narrow, by our tests."], "structure": {"cell": {"a": 12.64, "b": 5.232, "c": 11.616, "beta": 98.52}, "sites": [["Mg", "8f", 0.2322, 0.1917, 0.3528], ["Te", "4e", 0, 0.8405, 0.25], ["Te", "8f", 0.1366, 0.1881, 0.0568], ["O", "8f", 0.0804, 0.0659, 0.3528], ["O", "8f", 0.1143, 0.1334, 0.636], ["O", "8f", 0.2005, 0.3544, 0.1926], ["O", "8f", 0.2369, 0.4916, 0.9733]], "relaxed_in": "r²SCAN", "starting_structure": "a calculated one from the Materials Project", "slab": {"atoms": 78, "thickness_A": 18.8, "surface_cell": {"a": 5.23, "b": 11.62, "gamma": 90.0}}}, "values": {"mean_surface_energy_J_per_m2": 0.52, "ionisation_energy_eV": [6.18, 6.61], "electron_affinity_eV": [2.26, 2.69], "ionisation_energy_hse06_eV": [6.7, 7.15], "electron_affinity_hse06_eV": [1.92, 2.37], "mean_tensile_surface_stress_averaged_over_directions_N_per_m": 0.2, "outer_atoms_move_out_from_slab_middle_A": [{"O": 0.11}, {"O": -0.45}]}, "ground_state": {"method": "r²SCAN", "program": "dft", "energy_above_hull_meV_per_atom": 0, "magnetic_order": "none"}, "notes_on_the_results": {"notes": ["Another cut of this face gives 0.54 J/m²."]}, "run_times": {"this_property": ["The learned potential PET-OMat, first guess at the structure, which DFT may not use (26 atoms): 8 s on 4 vCPUs (Intel Xeon).", "The learned potential PET-OMat, screening and relaxations of candidate slabs, 4 runs (at most 128 atoms): from 65 s (1 face) to 16 min (13 faces) on 16 vCPUs (AMD EPYC), summing to 25 min.", "r²SCAN relaxation in a fixed cell, 8 runs (cell with vacuum): from 14 s (26 atoms, 12 k-points, 8 steps) to 67 s (78 atoms, 8 k-points, 7 steps) on 16 vCPUs (AMD EPYC), summing to 6.1 min.", "r²SCAN single point, 11 runs (cell with vacuum): from 12 s (52 atoms, 3 k-points) to 40 s (78 atoms, 8 k-points) on 16 vCPUs (AMD EPYC), summing to 4.4 min.", "r²SCAN single point, 3 runs (26 atoms): from 14 s (6 k-points, cell with vacuum) to 22 s (12 k-points, cell with vacuum) on 4 vCPUs (AMD EPYC), summing to 53 s.", "r²SCAN single point, 2 runs (26 atoms): 13 s (40 k-points) and 22 s (36 k-points) on 4 vCPUs.", "r²SCAN single point with band energies, 4 runs (cell with vacuum): from 35 s (52 atoms, 12 k-points, bands at 29 k-points) to 1.7 min (78 atoms, 8 k-points, bands at 22 k-points) on 16 vCPUs (AMD EPYC), summing to 4.5 min.", "r²SCAN single point with band energies, 2 runs (26 atoms, bands at 1 k-point): 10 s (15 k-points) and 16 s (24 k-points) on 4 vCPUs (AMD EPYC).", "HSE06 single point with band energies (26 atoms, 15 k-points, bands at 3 k-points): 28 s on 16 vCPUs (Intel Xeon).", "HSE06 single point, 4 runs (cell with vacuum): from 21 s (26 atoms, 6 k-points) to 1.9 min (52 atoms, 6 k-points) on 16 vCPUs (AMD EPYC), summing to 4.9 min.", "Together these used 12 vCPU-hours.", "These runs were for 4 cuts of its faces together."]}}